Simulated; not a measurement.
{"formula": "LiAu2", "space_group": "Cmcm", "property": "optical response and colour of a metal", "method": {"name": "r²SCAN", "program": "dft", "known_error": "In our tests on 21 metals, its reflectance near 633 nm missed the measured one by 4 percentage points in the median, but by 19 to 28 in copper, TiN and AuAl₂, and in an earlier test by 38 in VN."}, "notes": ["The spectrum is that of independent particles, without local fields or spin–orbit coupling. The free electrons' damping isn't calculated, but taken as 0.1 eV. The transitions between bands are smeared by 0.1 eV, and their lifetimes, which would smooth peaks and dips, are left out.", "A reflectance is a flat surface's at normal incidence, and the colour is that of its mirror reflection in daylight. They and ε are means over polarisations. The film is free-standing and has that mean ε, and the sunlight is AM1.5G. The sphere is far smaller than the wavelength, and a value for a range is a mean over photon energy.", "r²SCAN puts the filled d bands of Au too high, so any transitions from them begin too low, in a true metal by some tenths of an eV.", "The lowest plasmon is taken as the first energy at which ε₁ rises through zero with an ε₂ under 2, or under 5 if that zero is sharp."], "structure": {"cell": {"a": 3.881, "b": 12.376, "c": 4.025}, "sites": [["Li", "4c", 0, 0.0901, 0.25], ["Au", "4c", 0, 0.4228, 0.25], ["Au", "4c", 0, 0.746, 0.25]], "relaxed_in": "r²SCAN", "starting_structure": "a calculated one from the Open Quantum Materials Database"}, "values": {"unscreened_plasma_energy_of_free_electrons_eV": 6.32, "least_unscreened_plasma_energy_over_polarisations_eV": 5.17, "polarisation_of_plasmon_and_onset": "along c", "lowest_plasmon_eV": null, "interband_onset_eV": null, "reflectance_percent": {"450 nm": 54, "550 nm": 71, "633 nm": 71, "650 nm": 71}, "permittivity_at_633_nm": {"ε1": -12, "ε2": 13}, "interband_ε2": {"0.5 eV": 53, "0.75 eV": 39, "1 eV": 32, "1.25 eV": 33, "1.5 eV": 19, "2 eV": 13, "3 eV": 6.5, "5 eV": 4.4}, "plasmonic_quality_−ε1/ε2_at_633_nm": 0.87, "colour_CIELAB": {"L*": 87, "a*": -4, "b*": 13, "C*": 14}, "sunlight_absorbed_by_an_opaque_piece_percent": 30, "daylight_through_a_10_nm_film_percent": 34, "width_of_hyperbolic_range_eV": 0.0, "absorption_of_a_small_sphere_in_water_um2_per_um3": {"400 to 700 nm": 27, "700 to 1350 nm": 4.2}, "mean_interband_ε2_from_800_to_2500_nm": 34}, "ground_state": {"method": "r²SCAN", "program": "dft", "energy_above_hull_meV_per_atom": 1, "magnetic_order": "none"}, "notes_on_the_results": {"notes": ["The free electrons' plasma energy is 6.32 eV (5.2 along a, 6.3 along b and 7.3 along c). The plasmon is given for light polarised along c, where the crystal conducts best. That polarisation's ε₁ first rises through zero at 7.87 eV, but with an ε₂ of 2.2 that is too damped to count as a plasmon. With such a loss a zero counts only if its width is under a fifth of its energy, and this one's width is 6.60 eV. That polarisation has no plasmon up to 22 eV.", "Up to 8 eV, the mean ε₂ of the transitions between bands has local peaks of 53 at 0.5 eV and 8.7 at 3.6 eV. For light polarised along c, the ε₂ of the transitions between bands is already over 1 at 0.3 eV, the lowest energy that is looked at, so no onset is given.", "At 633 nm, by axis, ε is 0.39 + 20i along a, −17 + 11i along b and −18 + 9.0i along c. Depending on the polarisation, it reflects 53% along a, 79% along b and 82% along c, a contrast of 29 points.", "Between 0.5 and 5 eV, a small sphere of it in water absorbs with its most prominent peak at 2.84 eV, where its cross-section for each volume is 51 μm² per μm³ and ε is −3.2 + 5.0i for the polarisation that absorbs most. By 5 eV that cross-section has risen further, to 102. The sphere's plasmon needs ε₁ near −3.5 and a small ε₂.", "From 1.55 eV to 1.97 eV, ε₁ is negative for one polarisation and positive for another, and that is the widest of several such stretches. But to count as hyperbolic it has to be larger in size than ε₂ in both, and no such range is 0.05 eV wide. Within that stretch it comes nearest at 1.60 eV, where ε is 1.0 + 16i along a, −28 + 18i along b and −29 + 18i along c."]}, "run_times": {"this_property": ["r²SCAN single point with independent-particle optics (6 atoms, 648 k-points, 324-point k-mesh for the optics, 72 bands, k·p interpolation between the k-points): 64 s on 4 vCPUs (Intel Xeon)."]}}